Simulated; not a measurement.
{"formula": "ScZr2In3", "space_group": "Cmmm", "property": "plasma frequency and Fermi velocity", "method": {"name": "r²SCAN", "program": "The DFT code and BoltzTraP2 26.3.1", "known_error": "In our tests on 28 metals, its plasma frequencies missed the measured ones by 13% in the median and were mostly too high, most of all in the magnets Fe and FeSn, at 1.7 and 2.6 times the measured."}, "notes": ["BoltzTraP2 interpolated the bands from 898 irreducible k-points. The sums over the Fermi surface are at 300 K, without spin–orbit coupling. The plasma frequency is Drude's, unscreened. All electrons are taken to have one mean free path λ, which isn't calculated. Correlations that make electrons heavier are left out.", "These are the figures of the magnetic order that is given, and can change much with that order.", "The remaining notes are on the crystal's structure and ground state.", "r²SCAN can give a metal moments that are too large, or that the real one lacks, and can choose the wrong order."], "caution": "The crystal's structure or ground state is in some doubt; see the notes after the results.", "values": {"plasma_frequency_eV": 4.09, "rms_fermi_velocity_1e5_m_per_s": 5.25, "resistivity_times_mean_free_path_1e-16_ohm_m2": 16.2, "lowest_plasma_frequency_eV": 3.37, "highest_plasma_frequency_eV": 4.46, "resistivity_times_mean_free_path_along_best_axis_1e-16_ohm_m2": 14.0, "resistivity_times_mean_free_path_along_worst_axis_1e-16_ohm_m2": 21.7, "spin_polarisation_of_current_percent": -4}, "structure": {"cell": {"a": 4.464, "b": 13.385, "c": 8.861}, "sites": [["Sc", "4i", 0, 0.3345, 0], ["Zr", "2a", 0, 0, 0], ["Zr", "2d", 0, 0, 0.5], ["Zr", "4j", 0, 0.3326, 0.5], ["In", "4l", 0, 0.5, 0.2511], ["In", "8n", 0, 0.1669, 0.2497]], "relaxed_in": "r²SCAN", "starting_structure": "a calculated one from the Alexandria database"}, "ground_state": {"method": "r²SCAN", "program": "dft", "energy_above_hull_meV_per_atom": 4, "magnetic_order": "ferromagnetic", "kind_of_order_is_decided_in_this_method": false}, "notes_on_the_results": {"notes": ["The plasma frequency is 4.46 eV along a, 4.35 along b and 3.37 along c, with a root mean square of 4.09.", "The resistivity times λ is 14.0 × 10⁻¹⁶ Ω m² along a, 14.8 along b and 21.7 along c, with a harmonic mean of 16.2.", "The mean plasma frequency is 2.83 eV for the majority spin and 2.95 eV for the minority spin, which add in squares. In these sums the two spins have 0.28 and 0.24 states per eV and atom, with root-mean-square velocities of 4.95 and 5.57 × 10⁵ m/s. With one relaxation time, the current's spin polarisation is 4%, in favour of the minority spin.", "The remaining notes are on the crystal's structure and ground state.", "The magnetic order is undecided, since the lowest states are too close to rank with confidence."]}, "run_times": {"this_property": ["r²SCAN single point with band energies, 7 runs (12 atoms, 384 k-points, spin-polarised): from 37 s (bands at 66 k-points) to 75 s (bands at 320 k-points) on 16 vCPUs (AMD EPYC), summing to 6.3 min.", "BoltzTraP2, band interpolation and Boltzmann transport, 4 runs (12 atoms): from 4 s (15 bands, 66 irreducible k-points) to 10 s (16 bands, 898 irreducible k-points) on 4 vCPUs (AMD EPYC), summing to 25 s.", "Together these used 1.7 vCPU-hours."]}}